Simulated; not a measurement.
{"formula": "CrRh3Pt2", "space_group": "Cmmm", "property": "Bader charges", "method": {"name": "r²SCAN, with Bader's analysis of the density", "program": "our DFT code", "known_error": "In our tests on over 100 crystals, our DFT code's and VASP's mean charges of an element differed by 0.01 e in the median, and by about 0.3 e at most, in perchlorates, where our DFT code's match a calculation with all the electrons."}, "notes": ["Sites are numbered by element in the order of the structure's list, and are given only where an element's atoms differ by 0.05 e or more.", "A Bader charge is not an oxidation state: in a salt it's usually smaller, and in an alloy it also counts how the atoms share the space.", "Our own script averages the atoms' charges, and gives any maximum of the density on a bond between two like atoms of a non-metal or metalloid to those atoms.", "Electrons between the atoms, as in an electride, count as an atom's unless the density has a maximum there.", "The values leave out spin–orbit coupling.", "The remaining notes are on the crystal's structure and ground state.", "r²SCAN puts the magnetic metals Cr, Fe and Co too low in energy beside many of their compounds, so one that has been made can seem unstable, most of all where that element is among its competing phases.", "r²SCAN can give a metal moments that are too large, or that the real one lacks, and can choose the wrong order."], "values": {"mean_charges_e": {"Cr": 0.99, "Rh": -0.12, "Pt": -0.31}, "charges_of_unlike_sites_e": {"Rh1": -0.05, "Rh2": -0.16, "Pt1": -0.57, "Pt2": -0.25, "Pt3": -0.22}, "mean_basin_volumes_Å3": {"Cr": 9.6, "Rh": 14.4, "Pt": 16.0}}, "structure": {"cell": {"a": 3.836, "b": 11.507, "c": 7.674}, "sites": [["Cr", "4i", 0, 0.1656, 0], ["Rh", "4k", 0, 0, 0.2437], ["Rh", "8n", 0, 0.3304, 0.2374], ["Pt", "2b", 0.5, 0, 0], ["Pt", "2c", 0.5, 0, 0.5], ["Pt", "4j", 0, 0.1678, 0.5]], "relaxed_in": "r²SCAN", "starting_structure": "a calculated one from the Alexandria database"}, "ground_state": {"method": "r²SCAN", "program": "our DFT code", "energy_above_hull_meV_per_atom": 68, "magnetic_order": "antiferromagnetic"}, "run_times": {"this_property": ["Our DFT code, r²SCAN single point with Bader charges (24 atoms, 324 k-points, spin-polarised): 1.8 min on 16 vCPUs (Intel Xeon)."]}}